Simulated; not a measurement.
{"formula": "SrAlSi", "space_group": "P6_3/mmc", "property": "optical response and colour of a metal", "method": {"name": "r²SCAN", "program": "dft", "known_error": "In our tests on 21 metals, its reflectance near 633 nm missed the measured one by 4 percentage points in the median, but by 19 to 28 in copper, TiN and AuAl₂, and in an earlier test by 38 in VN."}, "notes": ["The spectrum is that of independent particles, without local fields or spin–orbit coupling. The free electrons' damping isn't calculated, but taken as 0.1 eV. The transitions between bands are smeared by 0.1 eV, and their lifetimes, which would smooth peaks and dips, are left out.", "A reflectance is a flat surface's at normal incidence, and the colour is that of its mirror reflection in daylight. They and ε are means over polarisations. The film is free-standing and has that mean ε, and the sunlight is AM1.5G. The sphere is far smaller than the wavelength, and a value for a range is a mean over photon energy. The dip is the lowest clear local minimum from 390 to 750 nm, and its place is only rough.", "The lowest plasmon is taken as the first energy at which ε₁ rises through zero with an ε₂ under 2, or under 5 if that zero is sharp. The strongest peak of energy loss can lie far higher. Over 8 eV ε₁ often grazes zero, so the plasmon can be many eV wide, and another zero could have counted. Its energy hasn't been tested against measurement."], "values": {"unscreened_plasma_energy_of_free_electrons_eV": 3.77, "least_unscreened_plasma_energy_over_polarisations_eV": 2.99, "polarisation_of_plasmon_and_onset": "across c", "lowest_plasmon_eV": 12.65, "interband_onset_eV": null, "reflectance_percent": {"450 nm": 41, "550 nm": 38, "633 nm": 29, "650 nm": 27}, "permittivity_at_633_nm": {"ε1": 8.8, "ε2": 5.1}, "dip_in_reflectance": {"wavelength_nm": 680, "reflectance_percent": 26}, "interband_ε2": {"0.5 eV": 3.7, "0.75 eV": 3.5, "1 eV": 19, "1.25 eV": 8.0, "1.5 eV": 4.6, "2 eV": 5.4, "3 eV": 12, "5 eV": 6.4}, "colour_CIELAB": {"L*": 67, "a*": -5, "b*": -5, "C*": 7}, "sunlight_absorbed_by_an_opaque_piece_percent": 59, "daylight_through_a_10_nm_film_percent": 42, "width_of_hyperbolic_range_eV": 0.08, "absorption_of_a_small_sphere_in_water_um2_per_um3": {"400 to 700 nm": 12, "700 to 1350 nm": 12}, "mean_interband_ε2_from_800_to_2500_nm": 8.2}, "structure": {"cell": {"a": 4.25, "c": 19.133}, "sites": [["Sr", "2a", 0, 0, 0], ["Sr", "2b", 0, 0, 0.25], ["Al", "4f", "1/3", "2/3", 0.1283], ["Si", "4f", "1/3", "2/3", 0.6217]], "relaxed_in": "r²SCAN", "starting_structure": "a calculated one from the Alexandria database"}, "ground_state": {"method": "r²SCAN", "program": "dft", "energy_above_hull_meV_per_atom": 0, "magnetic_order": "none"}, "notes_on_the_results": {"notes": ["The free electrons' plasma energy is 3.77 eV (4.1 across c and 3.0 along c). The plasmon is given for light polarised across c, where the crystal conducts best. That polarisation's ε₁ first rises through zero at 1.32 eV, but with an ε₂ of 5.6 that is too damped to count as a plasmon. The lowest zero that is sharp, or has little loss, is the plasmon at 12.65 eV. By axis, the lowest plasmons are: none under 8 eV (a zero at 1.32 eV is too damped) across c and 0.67 eV along c.", "Up to 8 eV, the mean ε₂ of the transitions between bands has local peaks of 19 at 1.0 eV, 16 at 2.8 eV and 17 at 3.5 eV. For light polarised across c, the ε₂ of the transitions between bands is already over 1 at 0.3 eV, the lowest energy that is looked at, so no onset is given. A clear window, in which it stays under 1 just above the plasmon, is looked for only where the plasmon lies under 5 eV.", "At 633 nm, depending on the polarisation, it reflects 31% across c and 26% along c, a contrast of 5 points.", "Between 0.5 and 5 eV, a small sphere of it in water absorbs with its most prominent peak at 1.31 eV, where its cross-section for each volume is 16 μm² per μm³ and ε is −0.13 + 5.7i for the polarisation that absorbs most. By 5 eV that cross-section has risen further, to 76. The sphere's plasmon needs ε₁ near −3.5 and a small ε₂.", "From 0.71 eV to 0.79 eV the crystal is hyperbolic: ε₁ is negative for one polarisation and positive for another, and in both larger in size than ε₂. The loss matters least at 0.76 eV, where ε is −11 + 6.7i across c and 13 + 7.8i along c. Its lower end is set by the positive ε₁, and just beyond it ε is 4.5 + 4.9i along c. Its upper end is set by the negative ε₁, and just beyond it ε is −7.0 + 7.5i across c."]}, "run_times": {"this_property": ["r²SCAN single point with independent-particle optics (12 atoms, 300 k-points, 139 bands, k·p interpolation between the k-points): 75 s on 4 vCPUs (AMD EPYC)."]}}